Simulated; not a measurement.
{"formula": "Ni12IrPt3", "space_group": "P4/mmm", "property": "magnetic ground state among collinear orders", "method": {"name": "r²SCAN", "program": "dft", "known_error": "On metals of V to Ni other than oxides and halides in our tests, it told rightly whether a magnet has a net moment or is an antiferromagnet in 82 of 96, made strong magnets' net moments 14% too large on average, and gave moments to 13 of 22 that have no magnetic order. Its competing phases and elements may have used any of our builds. Put on one zero, their energies agreed within 0.13 meV per atom in nine of ten, but about one magnetic run in fifty ended in another state."}, "notes": ["The moments are spins alone, and a site's is that within a sphere whose radius is about 0.4 of its atom's shortest bond.", "A label such as Ni1 counts that element's sites, in the structure's order.", "The values with spin–orbit coupling rest on a further run, with no atom moved and the spins started along c. All the others leave it out.", "Moments that are too large can reverse the polarisation's sign, as they do in iron.", "In our tests r²SCAN made most magnetic metals' net moments too large, a few by over half. A weak moment can be several times too large, and even a large one may not be real.", "The magnetic orders were compared without spin–orbit coupling, which is strong on Ir, and can change which is lowest."], "caution": "Some of these results are doubtful; see the notes after them.", "structure": {"cell": {"a": 3.617, "c": 14.479}, "sites": [["Ni", "1a", 0, 0, 0], ["Ni", "1b", 0, 0, 0.5], ["Ni", "2g", 0, 0, 0.2481], ["Ni", "4i", 0, 0.5, 0.1227], ["Ni", "4i", 0, 0.5, 0.3745], ["Ir", "1c", 0.5, 0.5, 0], ["Pt", "1d", 0.5, 0.5, 0.5], ["Pt", "2h", 0.5, 0.5, 0.25]], "relaxed_in": "r²SCAN", "starting_structure": "a calculated one from the Alexandria database"}, "values": {"magnetic_order": "ferromagnetic", "kind_of_order_is_decided_in_this_method": true, "net_moment_μB_per_formula_unit": 12.06, "magnetisation_T": 0.74, "site_moments_μB": {"Ni1": 0.94, "Ni2": 0.89, "Ni3": 0.91, "Ni4": 0.93, "Ni5": 0.9, "Ir": 0.83, "Pt1": 0.36, "Pt2": 0.34}, "spin_polarisation_at_fermi_level_percent": -73, "with_spin_orbit": {"sizes_of_spin_moments_μB": {"Ni": 0.94, "Ir": 0.83, "Pt": 0.36}, "net_spin_moment_μB_per_formula_unit": 12.38}, "without_it_on_the_same_k_points": {"sizes_of_spin_moments_μB": {"Ni": 0.96, "Ir": 0.88, "Pt": 0.36}, "net_spin_moment_μB_per_formula_unit": 12.71}, "list_of_orders": [{"order": "parallel spins", "energy_meV_per_magnetic_atom": 0}, {"order": "spins opposed in none of the Ni1–Ni4 pairs at 2.54 Å, none of the Ni3–Ni4 pairs at 2.56 Å, all of the Ni3–Ni5 pairs at 2.57 Å and all of the Ni4–Ni5 pairs at 3.65 Å (0.4 μB on only 1/3 of the Pt)", "energy_meV_per_magnetic_atom": 37}, {"order": "spins opposed in none of the Ni1–Ni4 pairs at 2.54 Å, all of the Ni3–Ni4 pairs at 2.56 Å, none of the Ni3–Ni5 pairs at 2.57 Å and all of the Ni4–Ni5 pairs at 3.65 Å (0.4 to 0.9 μB on Ni and 0.5 μB on Ir)", "energy_meV_per_magnetic_atom": 43}]}, "ground_state": {"method": "r²SCAN", "program": "dft", "energy_above_hull_meV_per_atom": 10}, "notes_on_the_results": {"notes": ["By their coarse meshes of k-points, the list's energies can be several meV off.", "The polarisation is averaged over about 0.1 eV, and is negative since it favours the minority spin.", "This is the lowest state found from 51 collinear starts. The list's distances and energies, per Ni or Ir atom, are from rougher runs with fewer k-points, on the structure relaxed from parallel spins. With the two compared states relaxed and with the full k-points, the best other state lies 35 meV per Ni or Ir atom higher. The list leaves out further states, from +66 up."]}}